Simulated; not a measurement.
{"formula": "Mn2NiGe", "space_group": "F-43m", "property": "Bader charges", "method": {"name": "r²SCAN, with Bader's analysis of the density", "program": "our DFT code", "known_error": "In our tests on over 100 crystals, our DFT code's and VASP's mean charges of an element differed by 0.01 e in the median, and by about 0.3 e at most, in perchlorates, where our DFT code's match a calculation with all the electrons."}, "notes": ["Sites are numbered by element in the order of the structure's list, and are given only where an element's atoms differ by 0.05 e or more.", "A Bader charge is not an oxidation state: in a salt it's usually smaller, and in an alloy it also counts how the atoms share the space.", "Our own script averages the atoms' charges, and gives any maximum of the density on a bond between two like atoms of a non-metal or metalloid to those atoms.", "Electrons between the atoms, as in an electride, count as an atom's unless the density has a maximum there.", "The remaining notes are on the crystal's structure and ground state.", "r²SCAN can give a metal moments that are too large, or that the real one lacks, and can choose the wrong order.", "r²SCAN's large moments on Mn made several metals' volumes over 5% too large in our tests."], "structure": {"cell": {"a": 5.91}, "sites": [["Mn", "4a", 0, 0, 0], ["Mn", "4c", 0.25, 0.25, 0.25], ["Ni", "4b", 0.5, 0.5, 0.5], ["Ge", "4d", 0.75, 0.75, 0.75]], "relaxed_in": "r²SCAN", "starting_structure": "a calculated one from the Open Quantum Materials Database"}, "values": {"mean_charges_e": {"Mn": 0.46, "Ni": -0.39, "Ge": -0.53}, "charges_of_unlike_sites_e": {"Mn1": 0.41, "Mn2": 0.5}, "mean_basin_volumes_Å3": {"Mn": 11.4, "Ni": 12.7, "Ge": 16.0}}, "ground_state": {"method": "r²SCAN", "program": "our DFT code", "energy_above_hull_meV_per_atom": 77, "magnetic_order": "ferrimagnetic"}, "run_times": {"this_property": ["Our DFT code, r²SCAN single point with Bader charges (4 atoms, 16×16×16 k-mesh, spin-polarised): 55 s on 4 vCPUs (Intel Xeon)."]}}